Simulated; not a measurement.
{"formula": "La2CuSbS5", "space_group": "Ima2", "property": "Pockels effect", "method": {"name": "r²SCAN perturbation theory for χ⁽²⁾, the Raman tensors, the Born charges and the vibrations at Γ, in a clamped cell at 0 K and at low optical frequency", "program": "The DFT code, with our own scripts for combining those by Veithen, Gonze and Ghosez's formula", "known_error": "The error of these figures isn't known, since our tests against measurement counted no such run."}, "notes": ["Copper's filled 3d levels lie too high in r²SCAN, which often makes the gap far too narrow, so the electrons' response may be several times too large.", "The values leave out spin–orbit coupling.", "The remaining notes are on the crystal's structure and ground state.", "r²SCAN puts Cu's and Ag's filled d levels too high, so such a compound's gap is typically 0.6 to 1.1 eV too narrow, and can close."], "structure": {"cell": {"a": 13.302, "b": 7.603, "c": 7.71}, "sites": [["La", "4a", 0, 0, 0], ["La", "4b", 0.25, 0.1372, 0.387], ["Cu", "4a", 0, 0, 0.5357], ["Sb", "4b", 0.25, 0.6766, 0.2217], ["S", "4b", 0.25, 0.5111, 0.4994], ["S", "8c", 0.1019, 0.6574, 0.8327], ["S", "8c", 0.1044, 0.1815, 0.6717]], "relaxed_in": "r²SCAN", "starting_structure": "a calculated one from the Materials Project"}, "values": {"largest_r_pm_per_V": null, "largest_n3r_pm_per_V": null, "largest_n3r_over_the_permittivity_along_the_field_pm_per_V": null}, "ground_state": {"method": "r²SCAN", "program": "dft", "energy_above_hull_meV_per_atom": 2, "magnetic_order": "none"}, "notes_on_the_results": {"notes": ["This run failed a check, so its figures are only in these notes, as calculated, and aren't given as values. The clamped permittivity, which follows the same vibrations, rests on a polar vibration so soft, at 22 cm⁻¹, that a small error in the forces would change it by more than a fifth. That vibration's kinetic energy is 51% La, 35% S and 10% Cu. The polar vibrations' springs are so weak, above all that of the one at 22 cm⁻¹, that an error of 0.06 eV/Å² in the force constants could change the result by more than a quarter.", "The electrons' response keeps r²SCAN's own gap, which is about 1.9 eV on its k-mesh, though a mesh can miss the band edges. The cell is clamped, as above its acoustic resonances, so the part that a piezoelectric strain adds is left out.", "r in pm/V, with its electrons' and its ions' parts in brackets, and x, y and z along a, b and c: r₅₁ = +18.0 (−0.42, +18.4), r₃₃ = +8.21 (+0.72, +7.49), r₄₂ = +5.80 (+0.47, +5.34), r₁₃ = +1.50 (−0.38, +1.88), r₂₃ = +1.12 (+0.45, +0.67), and symmetry gives the rest.", "The largest coefficient for any polarisation of the light and direction of the field is 18.7 pm/V, for light polarised at θ = 44° from z and φ = 0° from x, and a field at θ = 74° from z and φ = 0° from x. The clamped permittivity along that field is 179.", "Of that coefficient, taken as positive, the electrons give −0.35 pm/V and the ions +19.0. The ions' largest parts come from the vibrations at 22 cm⁻¹ (+8.69 pm/V, with its kinetic energy 51% on La, 35% on S and 10% on Cu) and 45 cm⁻¹ (+8.11 pm/V, with 61% on Cu, 20% on S and 13% on La). With the force constants stiffer by an assumed error of 0.06 eV/Å², the largest r would be about 14.6 pm/V. With them as much softer, it could change far more.", "The electrons' refractive index n at low frequency is 3.199 for light polarised along a, 3.097 along b and 3.057 along c. A field E changes the refractive index n by −n³rE/2.", "The product n³r reaches 570 pm/V, for about the same light and field as r.", "The ratio of n³r to the clamped permittivity along the field reaches 8.53 pm/V, for light polarised along c and a field along c. There n is 3.057, the clamped permittivity is 27.5, and r is 8.21 pm/V, of which the electrons give +0.72 pm/V and the ions +7.49. The ions' largest parts come from the vibrations at 144 cm⁻¹ (+4.71 pm/V, with its kinetic energy 80% on S and 11% on La) and 58 cm⁻¹ (+1.70 pm/V, with 74% on Sb and 11% on La)."]}, "run_times": {"this_property": ["r²SCAN DFPT Raman tensors and χ⁽²⁾ with their ground state (18 atoms, 3×3×3 k-mesh, 4×4×4 k-mesh for the density and further k-points of its own for the field's response): 3.0 min on 16 vCPUs (AMD EPYC).", "r²SCAN DFPT Γ-point phonons, permittivity and Born charges with their ground state (18 atoms, 36 k-points, further k-points of its own for the field's response): 92 s on 16 vCPUs (AMD EPYC).", "r²SCAN DFPT Γ-point phonons with their ground state (18 atoms, 144 k-points): 2.6 min on 16 vCPUs (AMD EPYC).", "Together these used 1.9 vCPU-hours."]}}